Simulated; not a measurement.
{"formula": "C6H2PO2F5", "space_group": "P2_1", "property": "point defect", "of": {"defect": "S on F's site", "site": ["F", "2a", 0.2199, 0.7426, 0.643]}, "method": {"name": "r²SCAN+rVV10 supercell at one k-point, searched from several starting structures in PBEsol, corrected for its size, and set against HSE06's band edges", "program": "VASP 6.6.1, with our DFT code for the band edges and the permittivity, and pydefect 0.10.1 for the correction", "known_error": "Twenty-four acceptors' levels were 0.26 eV from measured ones on average, and mostly too deep; formation energies were 0.5 eV off for Schottky and Frenkel pairs, nearly all in halides, and a like calculation of neutral oxygen vacancies was 0.8 eV off."}, "notes": ["Charges from +1 to −1 were calculated, in a supercell of 128 atoms whose images lie 11.9 Å apart. There, at one mean-value k-point, away from Γ, VASP relaxed eleven defect structures with PBEsol, and then, with r²SCAN+rVV10, the best at each charge that the defect held. A relaxation stops, often at its first step in the second functional, once it is predicted to gain under 4 meV more in the first or 8 meV in the second, and that gain is counted. One that runs out of steps may have up to 50 meV left. The size correction (after Kumagai and Oba) uses a static permittivity of 2.8 to 3.5 by axis. Of three sites it is on the one that is lowest at a charge of −1, by 0.26 and 0.31 eV in PBEsol. Its other charges were started only there, and on another site its levels may differ. Of the five sites that F has, only three were calculated.", "The remaining notes are on the crystal's structure and ground state.", "In a crystal of molecules, the gap in r²SCAN+rVV10 was typically 35 to 45% narrower than by G₀W₀ in our tests."], "caution": "Some of these results are doubtful; see the notes after them.", "structure": {"cell": {"a": 5.934, "b": 5.814, "c": 10.704, "beta": 93.9}, "sites": [["C", "2a", 0.0971, 0, 0.3838], ["C", "2a", 0.1105, 0.1921, 0.7899], ["C", "2a", 0.1014, 0.6468, 0.2688], ["C", "2a", 0.116, 0.5479, 0.671], ["C", "2a", 0.216, 0.3946, 0.7565], ["C", "2a", 0.2062, 0.7979, 0.3543], ["H", "2a", 0.1, 0.2289, 0.0557], ["H", "2a", 0.472, 0.0007, 0.8872], ["P", "2a", 0.2457, 0.0184, 0.9137], ["O", "2a", 0.1363, 0.7888, 0.9229], ["O", "2a", 0.2561, 0.1721, 0.0327], ["F", "2a", 0.1966, 0.1471, 0.4644], ["F", "2a", 0.2199, 0.7426, 0.643], ["F", "2a", 0.214, 0.455, 0.244], ["F", "2a", 0.42, 0.4458, 0.8088], ["F", "2a", 0.4102, 0.7513, 0.4072]], "relaxed_in": "r²SCAN+rVV10", "starting_structure": "a calculated one from the Materials Cloud three-dimensional crystals database, as copied in the data set Massive Atomic Diversity"}, "values": {"host_band_gap_eV": 5.04, "stable_charges": [1, 0, -1], "transition_levels": [{"charges": "+1/0", "above_valence_band_eV": 0.57, "below_conduction_band_eV": 4.47}, {"charges": "0/-1", "above_valence_band_eV": 2.83, "below_conduction_band_eV": 2.21}], "formation_energy_with_fermi_level_at_valence_band_top_eV": {"+1": -0.28, "0": 0.29, "-1": 3.12}, "formation_energy_with_fermi_level_in_mid_gap_eV": 0.29, "growth_for_these_energies": {"favours_the_defect": "most", "chemical_potentials_from_elements_at_0_K_eV": {"S": 0.0, "F": -2.89}, "in_equilibrium_with": ["the phases into which the crystal would decompose, in its place", "elemental C", "elemental S", "solid CO₂ from the Materials Project", "solid POF₃ from Alexandria", "solid (H₃O)PF₆ (structure by analogy)", "solid HPO₃ from our own calculations"]}, "unpaired_electrons": {"+1": 0, "0": 1, "-1": 0}, "capture_of_a_carrier": {"charge_before": -1, "captures": "hole", "zero_phonon_line_eV": 2.83, "relaxation_energy_eV": 0.35, "mean_phonon_energy_meV": 112, "huang_rhys_factor": null, "classical_barrier_to_nonradiative_capture_eV": 4.43, "emission_peak_if_radiative_eV": 2.48, "emission_width_at_300_K_eV": 0.47}}, "ground_state": {"method": "r²SCAN+rVV10", "program": "our DFT code", "energy_above_hull_meV_per_atom": 462, "magnetic_order": "none"}, "notes_on_the_results": {"notes": ["Aligned by the mean electrostatic potential, HSE06's valence-band top lies 0.55 eV below r²SCAN+rVV10's, and its conduction-band bottom 0.34 eV above r²SCAN+rVV10's, whose gap is 4.15 eV with the supercell's settings. Unless it is said below, a deep level stays put while those edges move, so its depth changes by that edge's shift.", "At a charge of −1, it has 1 C at 1.70 Å, where F had 1 C at 1.33 Å, and lies 0.4 Å off the site. At a charge of 0, with one unpaired electron and 43% of the atoms' spin on one S, it has 1 C at 1.68 Å, where F had 1 C at 1.33 Å, and lies 0.4 Å off the site. At a charge of +1, it has 2 C at 1.72 to 2.02 Å, where F had 1 C at 1.33 Å, and lies 0.7 Å off the site.", "These energies put the crystal 462 meV per atom above its competing phases of other formulas, so it is taken as level with them, which narrows the chemical potentials' range or fixes them.", "At a charge of −1 the defect can capture a hole from the valence-band top, which frees 2.83 eV. The atoms then move, by 2.3 amu^½ Å in mass-weighted distance, and give 0.35 eV to phonons, so the emission peaks at 2.48 eV. Of that relaxation, 0.16 eV is the correction for the cell's size, mostly for the ions' polarisation beyond it. The motion and its forces are only those within the cell. By the forces that set off that motion, the phonons' mean energy is 112 meV, and so the Huang–Rhys factor is 3.1. That makes the band 0.46 eV wide at half its height in the cold, and 0.47 eV at 300 K. The two states' parabolas cross 4.4 eV up, which is the classical barrier to capture without light. Any error in HSE06's gap passes into these energies. Stiff modes rule the phonons' mean energy, and far softer ones the atoms' motion, so that Huang–Rhys factor can't be trusted. The hole is taken from its band's edge, though by this method it first traps itself in this crystal, by 0.43 eV, which would lower the zero-phonon line by as much. In our tests in GaN, this method's emission peaks were 0.15 to 0.9 eV too low.", "F₂, H₂ and O₂ are taken as no richer than at 1000 K and 1 bar, and all else is at 0 K. With the Fermi level less than 0.28 eV above the valence-band top, or less than 1.92 eV below the conduction-band bottom, its energy is below zero, so it would form until it had pushed the Fermi level back. No growth is in equilibrium with so unstable a crystal. Its own atoms' chemical potentials are on average 0.46 eV higher than those that are used, and one element's may be many times that, which would shift the formation energies, but not the levels.", "By this method, the last hole at a charge of +1 is bound hardly more deeply, if at all, than one that traps itself in the perfect crystal, which gains 0.43 eV with its self-interaction avoided. So it may belong or pass to the host, and that charge may not be stable. Only the nearest neighbours are listed, so longer bonds may be left out. HSE06 often makes so wide a gap too narrow, by a few tenths of an eV or, in the widest, by over 2 eV, so levels may lie further from one edge or both than is given, and one just inside the true gap may be missed. The edges' error also passes into the formation energies of charged states, and of those with a shallow or localised carrier."]}, "run_times": {"this_property": ["Our DFT code, r²SCAN single point (32 atoms, 36 k-points): 25 s on 4 vCPUs (AMD EPYC).", "Our DFT code, r²SCAN single point (32 atoms, 120 k-points): 19 s on 16 vCPUs (AMD EPYC).", "Our DFT code, r²SCAN single point with band energies, 3 runs (32 atoms): from 14 s (36 k-points, bands at 28 k-points) to 31 s (36 k-points, bands at 85 k-points) on 16 vCPUs, summing to 60 s.", "Our DFT code, HSE06 single point with band energies (32 atoms, 18 k-points, bands at 3 k-points): 2.2 min on 16 vCPUs (Intel Xeon).", "Our DFT code, r²SCAN DFPT Γ-point phonons, permittivity and Born charges with their ground state (32 atoms, 36 k-points, further k-points of its own for the field's response): 2.4 min on 16 vCPUs (Intel Xeon).", "pydefect, finite-size charge corrections, 11 runs: 2 to 3 s each on 4 vCPUs, summing to 26 s.", "Its runs, timed or not, include those on the perfect crystal, and any on an element, but not those behind its hull of competing phases."]}}